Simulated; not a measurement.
{"about": "The threshold displacement energy is the least kinetic energy that one atom of a crystal has to be given for a defect to be left behind. It decides which ions and electrons damage the crystal in plasma etching, ion implantation and electron microscopy, and it depends strongly on the direction of the kick. This record gathers one atom's thresholds in all the directions that were calculated, each of which has a record of its own. Simulators of implantation and radiation damage take the mean over directions. The damage may be among any of the crystal's elements, and not only the struck one.", "case": "Hf, bonded to 7 O, in HfO2 (monoclinic baddeleyite structure)", "method": "Born–Oppenheimer molecular dynamics in r²SCAN, in VASP (plane waves to 400 eV, the PAW files Hf_pv, O_GW_new, the Γ point alone, no spin, and Gaussian smearing of 0.1 eV), in a cell of 192 atoms at the lattice constants of r²SCAN. One atom of the relaxed crystal is given the kick, and our own velocity Verlet integrator moves the atoms on VASP's forces. Friction on the half of the atoms that lie farthest from the kick stands in for the rest of the crystal. A trajectory ends once every atom is back on a site of its own element, though not necessarily its first one, or once the damage has stopped changing. What is left is then relaxed, and counts as damage if an atom is still out of place and the cell lies over 0.5 eV above the perfect one. The kick is raised in strides of 20%, or more while no atom gets far, and the first stride that leaves damage is halved. Where an atom first went over 1.8 bonds and came back, at under two thirds of the threshold, the kicks 9.5% on either side are tried too.", "limits": "The nuclei are classical and start at rest, with no thermal or zero-point motion, which would blur the threshold. The electrons stay in their lowest state without spin, so excited states and doping play no part. The cell as a whole is neutral, though a vacancy and an interstitial in it can take opposite charges. Damage counts as lasting if it's still there at the end, however small the barrier to its healing, so much of it may not survive at room temperature. A stronger kick doesn't always leave more damage, and a narrow window of damage can be missed between the kicks that were tried, or below them.", "tests_of_the_method": "The cell's size, the friction and the rules for ending a trajectory were tested without DFT, on 180 thresholds in eight classical models of Si, diamond, SiC, GaN, CdTe, quartz and MgO, against longer runs in cells of about 4,000 atoms with no friction, and with the damage relaxed in both. Of the thresholds for any damage, 60% were the same and 86% within 20%, but 8% differed by over a factor of 1.5, and those for a vacancy and an interstitial did about as well. In the same models a search in steps of 9.5% found a lower window of damage in a tenth of the cases, a median 30% lower. The PAW files' errors at short range are from two free atoms' energy in r²SCAN, in VASP at 400 eV, less that with all electrons, in PySCF. Of 24 relaxed vacancy–interstitial pairs that were drawn at random (in Al2O3, AlN, GaAs, Ge, MgO, Si3N4, SiC, SiGe, SiO2), and run for 0.5 ps at about 250 K, 24 lasted. ", "lab_check": "In oxides this method missed its check against measurements. It sets r²SCAN's least threshold for a vacancy and an interstitial, over 10 to 16 directions, against one study's least threshold for each atom, as measured by irradiation with electrons: Al in Al2O3, 16.4 against 18 eV (−9%, Radiation Effects 74, 181 (1983)); O in Al2O3, 21.6 against 76 eV (−72%, Radiation Effects 74, 181 (1983)); O in MgO, 19.7 against 49 eV (−60%, J. Chem. Phys. 90, 807 (1989)). Other measurements for O in Al2O3 run from 40 to 90 eV. The median error is 60%, against a pass mark of 25%. Of the 3 pairs whose measured values differ by a factor of 1.5 or more, 3 are in the right order, against a mark of 80%, and the error in their log ratios is 81% of those ratios' size, against a mark of 50%. That is 3 of the 6 atoms that were planned, and the rest were left out for their cost and their little use in chips. Our damage may be among any element and has to last only a picosecond or less, whereas a measurement is put down to one element, and sees only defects that last far longer. The cause of the miss isn't known. These lowest pairs were each run for 0.5 ps at about 280 K and at 890 K. That of O in Al2O3 healed in one of its two runs, but the next lowest, at 23.7 eV, lasted, as did the other two.", "crystal_in_r²SCAN": {"name": "HfO2 (monoclinic baddeleyite structure)", "axes_in_which_directions_are_indexed_Å": {"a": [5.091, 0.0, -0.01], "b": [0.0, 5.159, 0.0], "c": [-0.857, 0.0, 5.198]}, "volume_per_atom_Å³": 11.37, "masses_Da": {"Hf": 178.49, "O": 16.0}, "shortest_distance_between_the_supercell's_images_Å": 13.4, "the_struck_atom's_bonds_Å": {"O": [2.03, 2.04, 2.13, 2.13, 2.15, 2.23, 2.24]}, "the_struck_atom's_Bader_charge": 2.63, "mean_Bader_charges": {"Hf": 2.63, "O": -1.32}}, "threshold_in_r²SCAN_for_any_lasting_damage": {"least_found": {"eV": 11.4, "direction": "random direction 6, along [1 0.27 −0.19], 39° from pointing at a bonded neighbour"}, "mean_over_random_directions": {"eV": 34.7, "standard_error_eV": 7.6, "standard_error_as_percent": 22, "directions": 6, "note": "In 1 of its 6 directions, the kick empties a site of another element, and none of Hf."}}, "threshold_in_r²SCAN_for_a_vacancy_and_an_interstitial": {"least_found": {"eV": 31.1, "direction": "random direction 5, along [−1 0.71 −0.52], 22° from pointing at a bonded neighbour", "note": "The site that is emptied is one of O."}, "mean_over_random_directions": {"eV": 46.0, "standard_error_eV": 5.8, "standard_error_as_percent": 13, "directions": 4, "note": "It leaves out 2 directions in which no threshold was found, and so may be too low. In 1 of its 4 directions, the kick empties a site of another element, and none of Hf."}}, "by_direction_in_r²SCAN": [{"direction": "about 3° off [1 0 0], 33° from pointing at a bonded neighbour", "unit_vector": [0.999, 0.012, -0.053], "for_any_lasting_damage_eV": 13.7, "for_a_vacancy_and_an_interstitial_eV": "None of the kicks that were tried, up to 42.8 eV, left it.", "doubts": ["Some of these results are doubtful; see the notes after them."], "notes_on_the_results": {"doubts": ["At 13.1 eV the total energy drifted by +1.1 eV, or 8% of the kick.", "At 14.3 eV the total energy drifted by +1.5 eV, or 11% of the kick.", "The damage at 14.3 eV lies in a narrow window, since the next stronger kick that was tried, 17.2 eV, left none."]}}, {"direction": "about 3° off [0 1 0], 38° from pointing at a bonded neighbour", "unit_vector": [0.052, 0.999, 0.008], "for_any_lasting_damage_eV": 41.0, "for_a_vacancy_and_an_interstitial_eV": 41.0, "doubts": ["Some of these results are doubtful; see the notes after them."], "notes_on_the_results": {"doubts": ["At 42.8 eV one of the 2 sites that count as empty has its own atom only 0.91 bonds away, so there may be one vacancy fewer."]}}, {"direction": "about 3° off [0 0 1], 31° from pointing at a bonded neighbour", "unit_vector": [-0.121, 0.031, 0.992], "for_any_lasting_damage_eV": 37.4, "for_a_vacancy_and_an_interstitial_eV": 37.4}, {"direction": "about 3° off [−1 0 0], 46° from pointing at a bonded neighbour", "unit_vector": [-0.999, -0.051, -0.01], "for_any_lasting_damage_eV": 44.8, "for_a_vacancy_and_an_interstitial_eV": 44.8}, {"direction": "about 3° off the line of one of its bonds, towards that neighbour, 3° from pointing at a bonded neighbour", "unit_vector": [0.555, 0.782, -0.283], "for_any_lasting_damage_eV": 49.1, "for_a_vacancy_and_an_interstitial_eV": 49.1}, {"direction": "about 3° off the line of one of its bonds, away from that neighbour, 16° from pointing at a bonded neighbour", "unit_vector": [-0.566, -0.775, 0.28], "for_any_lasting_damage_eV": 59.0, "for_a_vacancy_and_an_interstitial_eV": 59.0}, {"direction": "random direction 1, along [−0.66 0.46 −1], 10° from pointing at a bonded neighbour", "unit_vector": [-0.403, 0.38, -0.833], "for_any_lasting_damage_eV": 59.0, "for_a_vacancy_and_an_interstitial_eV": 59.0}, {"direction": "random direction 2, along [0.39 −0.19 −1], 57° from pointing at a bonded neighbour", "unit_vector": [0.47, -0.164, -0.867], "for_any_lasting_damage_eV": 41.0, "for_a_vacancy_and_an_interstitial_eV": 44.8, "doubts": ["Some of these results are doubtful; see the notes after them."], "notes_on_the_results": {"doubts": ["At 42.8 eV the total energy drifted by +1.3 eV, or 3% of the kick."]}}, {"direction": "random direction 3, along [−1 −0.09 0.02], 47° from pointing at a bonded neighbour", "unit_vector": [-0.996, -0.088, 0.018], "for_any_lasting_damage_eV": 49.1, "for_a_vacancy_and_an_interstitial_eV": 49.1}, {"direction": "random direction 4, along [−0.6 −0.44 1], 25° from pointing at a bonded neighbour", "unit_vector": [-0.569, -0.328, 0.754], "for_any_lasting_damage_eV": 16.4, "for_a_vacancy_and_an_interstitial_eV": "None of the kicks that were tried, up to 51.4 eV, left it.", "doubts": ["Some of these results are doubtful; see the notes after them."], "notes_on_the_results": {"doubts": ["At 17.2 eV the total energy drifted by +1.1 eV, or 6% of the kick.", "The damage at 17.2 eV lies in a narrow window, since the next stronger kick that was tried, 20.6 eV, left none."]}}, {"direction": "random direction 5, along [−1 0.71 −0.52], 22° from pointing at a bonded neighbour", "unit_vector": [-0.713, 0.563, -0.417], "for_any_lasting_damage_eV": 31.1, "for_a_vacancy_and_an_interstitial_eV": 31.1, "note": "The site that is emptied is one of O."}, {"direction": "random direction 6, along [1 0.27 −0.19], 39° from pointing at a bonded neighbour", "unit_vector": [0.951, 0.252, -0.178], "for_any_lasting_damage_eV": 11.4, "for_a_vacancy_and_an_interstitial_eV": "None of the kicks that were tried, up to 35.7 eV, left it.", "doubts": ["Some of these results are doubtful; see the notes after them."], "notes_on_the_results": {"doubts": ["At 10.9 eV the total energy drifted by +0.5 eV, or 4% of the kick.", "At 11.9 eV the total energy drifted by +1.5 eV, or 13% of the kick.", "The damage at 11.9 eV lies in a narrow window, since the next stronger kick that was tried, 14.3 eV, left none."]}}], "structures": {"about": "Lengths are in Å, positions are Cartesian, and atoms are counted from 0.", "primitive_cell": {"symbols": ["Hf", "Hf", "Hf", "Hf", "O", "O", "O", "O", "O", "O", "O", "O"], "cell": [[5.0915, 0.0, -0.0104], [0.0, 5.1587, 0.0], [-0.8572, 0.0, 5.1976]], "positions": [[0.4599, 0.216, 4.1151], [3.7744, 4.9427, 1.0721], [3.3457, 2.7954, 3.6709], [0.8885, 2.3634, 1.5163], [0.2476, 3.8289, 0.1092], [3.9866, 1.3299, 5.078], [4.4152, 1.2495, 2.4792], [-0.181, 3.9092, 2.708], [2.0543, 0.856, 0.8077], [2.1799, 4.3027, 4.3795], [2.6085, 3.4354, 1.7807], [1.6257, 1.7234, 3.4065]]}, "struck_atom_of_the_primitive_cell": 0, "supercell_in_primitive_vectors": [[2, 0, 2], [1, -1, -2], [2, 2, 0]], "struck_atom_of_the_supercell": {"number": 0, "starts_at": [0.461, 0.216, 4.115]}}, "run_times": ["a leg of a r²SCAN trajectory in VASP, 248 runs (192 atoms): 395 to 7,835 s each on 32 vCPUs (AMD EPYC, Intel Xeon).", "r²SCAN relaxation after a trajectory, in VASP, 20 runs (192 atoms): 736 to 3,011 s each on 32 vCPUs (AMD EPYC, Intel Xeon)."]}